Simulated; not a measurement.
{"series": "dissociative adsorption, as the face changes (reaction: Ga(C₂H₅)₃(g) → Ga(C₂H₅)₂* + C₂H₅*; crystal: AlN; cover of the other sites: none)", "what_changes": "the face", "about": "These values are gathered from the members' own records, and the series may have further members that aren't given here. A pair of members is compared in the methods that have both. The methods disagree on it if two put it in opposite orders, each by more than any stated margin, and it's otherwise too close to tell if one is within that margin. Signs are counted likewise. A percentage is null where the mean size is within the margin. Agreement between methods doesn't show that they're right.", "quantities": [{"quantity": "the adsorption energy, in eV", "methods_and_checks": ["Plane-wave PAW DFT on slabs in the DFT code, with no zero-point terms. A learned potential proposed the structures, r²SCAN+rVV10 converged them, and any other method is a single point on those. This sort of step missed our check against measurements. Against 3 measured activation energies of hydrides' and HCl's sticking on Si(001) and Ge(001), with zero-point terms added and the lowest of our mechanisms for each, r²SCAN+rVV10 was off by 0.33 eV on average (98% of their mean size), and too low in each. On the same structures the error was 0.26 eV (77%) in HSE06-D3(BJ), 0.21 eV (62%) in rev-vdW-DF2, 0.19 eV (57%) in RPBE. An apparent activation energy of sticking is only a rough measure of the saddle's energy from the gas. RPBE has no dispersion term, so can put a state that dispersion binds, as it does a large adsorbed molecule, far too high. The methods' agreement is therefore also counted without it."], "members": [{"member": "(000-1)-2×2 with metal adatoms, at an adatom and the nearest rest atom (bare Al and bare N)", "r²SCAN+rVV10": -3.02, "HSE06-D3(BJ)": -3.39, "rev-vdW-DF2": -2.52, "RPBE": -1.18, "ωB97M-V": -3.13}, {"member": "(10-10), at two bonded surface atoms (bare Al and bare N)", "r²SCAN+rVV10": -2.64, "HSE06-D3(BJ)": -2.91, "rev-vdW-DF2": -2.22, "RPBE": -0.52, "ωB97M-V": -2.72}], "agreement": {"margin": 0.03, "all methods but RPBE": {"on_each_member's_sign": {"agree": 2, "disagree": 0}, "on_each_pair's_order": {"agree": 1, "disagree": 0}}, "all methods": {"on_each_member's_sign": {"agree": 2, "disagree": 0}, "on_each_pair's_order": {"agree": 1, "disagree": 0}}, "HSE06-D3(BJ) against r²SCAN+rVV10": {"on_each_member's_sign": {"agree": 2, "disagree": 0}, "on_each_pair's_order": {"agree": 1, "disagree": 0}, "mean_difference": -0.32, "mean_absolute_difference_as_percent_of_the_mean_size": 11.3, "mean_absolute_difference_in_changes_between_members_as_percent_of_their_mean_size": 26.3}, "rev-vdW-DF2 against r²SCAN+rVV10": {"on_each_member's_sign": {"agree": 2, "disagree": 0}, "on_each_pair's_order": {"agree": 1, "disagree": 0}, "mean_difference": 0.46, "mean_absolute_difference_as_percent_of_the_mean_size": 16.3, "mean_absolute_difference_in_changes_between_members_as_percent_of_their_mean_size": 21.1}, "ωB97M-V against r²SCAN+rVV10": {"on_each_member's_sign": {"agree": 2, "disagree": 0}, "on_each_pair's_order": {"agree": 1, "disagree": 0}, "mean_difference": -0.095, "mean_absolute_difference_as_percent_of_the_mean_size": 3.4, "mean_absolute_difference_in_changes_between_members_as_percent_of_their_mean_size": 7.9}, "RPBE against r²SCAN+rVV10": {"on_each_member's_sign": {"agree": 2, "disagree": 0}, "on_each_pair's_order": {"agree": 1, "disagree": 0}, "mean_difference": 1.98, "mean_absolute_difference_as_percent_of_the_mean_size": 70.0, "mean_absolute_difference_in_changes_between_members_as_percent_of_their_mean_size": 73.7}}}, {"quantity": "the reaction energy, in eV", "methods_and_checks": ["Plane-wave PAW DFT on slabs in the DFT code, with no zero-point terms. A learned potential proposed the structures, r²SCAN+rVV10 converged them, and any other method is a single point on those. This sort of step missed our check against measurements. Against 3 measured activation energies of hydrides' and HCl's sticking on Si(001) and Ge(001), with zero-point terms added and the lowest of our mechanisms for each, r²SCAN+rVV10 was off by 0.33 eV on average (98% of their mean size), and too low in each. On the same structures the error was 0.26 eV (77%) in HSE06-D3(BJ), 0.21 eV (62%) in rev-vdW-DF2, 0.19 eV (57%) in RPBE. An apparent activation energy of sticking is only a rough measure of the saddle's energy from the gas. RPBE has no dispersion term, so can put a state that dispersion binds, as it does a large adsorbed molecule, far too high. The methods' agreement is therefore also counted without it."], "members": [{"member": "(000-1)-2×2 with metal adatoms, at an adatom and the nearest rest atom (bare Al and bare N)", "r²SCAN+rVV10": -3.93, "HSE06-D3(BJ)": -4.36, "rev-vdW-DF2": -3.5, "RPBE": -2.34, "ωB97M-V": -4.18}, {"member": "(10-10), at two bonded surface atoms (bare Al and bare N)", "note": "In RPBE another of its products lies lower.", "r²SCAN+rVV10": -3.0, "HSE06-D3(BJ)": -3.32, "rev-vdW-DF2": -2.65, "RPBE": -0.94, "ωB97M-V": -3.11}], "agreement": {"margin": 0.03, "all methods but RPBE": {"on_each_member's_sign": {"agree": 2, "disagree": 0}, "on_each_pair's_order": {"agree": 1, "disagree": 0}}, "all methods": {"on_each_member's_sign": {"agree": 2, "disagree": 0}, "on_each_pair's_order": {"agree": 1, "disagree": 0}}, "HSE06-D3(BJ) against r²SCAN+rVV10": {"on_each_member's_sign": {"agree": 2, "disagree": 0}, "on_each_pair's_order": {"agree": 1, "disagree": 0}, "mean_difference": -0.375, "mean_absolute_difference_as_percent_of_the_mean_size": 10.8, "mean_absolute_difference_in_changes_between_members_as_percent_of_their_mean_size": 11.8}, "rev-vdW-DF2 against r²SCAN+rVV10": {"on_each_member's_sign": {"agree": 2, "disagree": 0}, "on_each_pair's_order": {"agree": 1, "disagree": 0}, "mean_difference": 0.39, "mean_absolute_difference_as_percent_of_the_mean_size": 11.3, "mean_absolute_difference_in_changes_between_members_as_percent_of_their_mean_size": 8.6}, "ωB97M-V against r²SCAN+rVV10": {"on_each_member's_sign": {"agree": 2, "disagree": 0}, "on_each_pair's_order": {"agree": 1, "disagree": 0}, "mean_difference": -0.18, "mean_absolute_difference_as_percent_of_the_mean_size": 5.2, "mean_absolute_difference_in_changes_between_members_as_percent_of_their_mean_size": 15.1}, "RPBE against r²SCAN+rVV10": {"on_each_member's_sign": {"agree": 2, "disagree": 0}, "on_each_pair's_order": {"agree": 1, "disagree": 0}, "mean_difference": 1.83, "mean_absolute_difference_as_percent_of_the_mean_size": 52.7, "mean_absolute_difference_in_changes_between_members_as_percent_of_their_mean_size": 50.5}}}]}